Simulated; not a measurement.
{"material": "amorphous SiO₂/largely crystalline HfO₂ with an oxide layer of 75% Mg and 25% Li", "family": "dipole layers between amorphous silica and largely crystalline hafnia", "design": {"dopant": "Mg", "codopant": "Li", "share": 25}, "added_cations_1e14_per_cm2": {"Li": 1.81, "Mg": 5.44}, "method": "Learned potentials made this structure. NEP89 quenched the two films, and PET-MAD relaxed them, and then, with every mass set to 25 u, melted the middle of the stack at 5000 K, held it at 3200 K for 4.5 ps, cooled it to 1400 K in 9 ps and then to 100 K, and relaxed it. r²SCAN at 500 eV (PAW, Γ point, dipole correction) then relaxed it for up to 12 steps, towards 0.12 eV/Å. Atoms tagged 0 stayed where the potentials put them, and those tagged 2 moved as one body. The undoped stacks' and crystalline oxides' values were calculated beforehand in the DFT code, with the same PAW files. A threshold shift is the vacuum step of a blank, which is the same stack with a layer of HfO₂, less this stack's.", "check_against_measurements": "This method missed its check: for six elements, differences between mean shifts were 0.32 V off, where 0.25 was allowed and predicting no change gives 0.44. That supports a large change's direction, and not its size. The other quantities are unchecked. No measured shift was compared for Li.", "limits": "There is no silicon channel, gate metal or fixed charge, and the layer was put at the interface by hand. The potentials have no explicit long-range electrostatics. PET-MAD's energies favour large dipoles more than r²SCAN's do, so it probably exaggerates differences between layers. The slab's free faces can set its gap. The melt's height is fixed by an assumed volume for each oxide, which the added thickness mostly repeats.", "note": "This is one small glass. Its step scatters from glass to glass by 0.6 to 1.2 V, depending on the layer, so only the mean of many is a prediction. A state's shares are as the DFT code divides it among the atoms, and another division would give other shares.", "zero_of_the_shifts": "The blank only adds HfO₂ to HfO₂, which should shift nothing, yet its vacuum step lies 0.26 ± 0.05 V from that of the stack with no layer, for an unknown cause. So the zero of these shifts is unsure by about that much, and those from the blank were mostly more negative than the measured ones.", "threshold_shift_of_all_cells_V": {"mean": -0.521, "standard_error": 0.086, "cells": 126, "mean_from_the_stack_with_no_layer": -0.262}, "r2SCAN": {"vacuum_step_hafnia_less_silica_eV": 0.866, "slab_gap_eV": 3.379, "highest_filled_state_shares": {"Si": 0.0, "O": 0.95, "Hf": 0.05, "Mg": 0.0, "Li": 0.0}, "lowest_empty_state_shares": {"Si": 0.22, "O": 0.68, "Hf": 0.0, "Mg": 0.05, "Li": 0.05}, "threshold_shift_V": -2.41, "largest_force_left_eV_per_angstrom": 0.099, "dopants": {"Li": {"effective_coordination_number": 3.09, "oxygen_bond_angstrom": 1.957, "share_of_its_oxygens_on_Si": 0.67, "share_of_its_oxygens_on_Hf": 0.33}, "Mg": {"effective_coordination_number": 4.11, "oxygen_bond_angstrom": 2.034, "share_of_its_oxygens_on_Si": 0.5, "share_of_its_oxygens_on_Hf": 0.5}}, "Si_O_Si_bridges": 42, "oxygens_on_one_Si": 12, "O_O_bonds": 0}, "structure_from_the_learned_potentials": {"cell_angstrom": [10.5, 10.5, 28.0], "elements": "Si O Si Si Si O O O O Si O O Si O O O O O Si O O Si O O Si Si O Si O Si O O O O Si O O Si O Si O O O Si Si O Si Si Si O Si O O O Si O O O O O O O O Si O O O O O Si O O Hf O Hf O O O O O O Hf O O O Hf Hf O Hf O O Hf Hf Hf O O Hf O Hf O O Hf Hf Hf O Hf O O O Hf O O Hf Hf Hf O O O O O O Hf O O Hf O O O O O O O O O O Hf O O Hf Hf O O O O O O O Mg O Mg Li Mg Mg O Mg O Li Mg O", "tags": "000010011100010000011100110110011101101110000110110000111001101111001000221212122212212122222111211121122122221122122121122111222221111112111111111111111111111", "positions_angstrom": [[8.664, 9.329, 6.37], [10.185, 8.838, 6.31], [7.684, 6.596, 6.224], [7.259, 2.282, 8.65], [7.956, 8.505, 11.773], [2.057, 10.131, 6.292], [5.978, 1.662, 7.856], [3.298, 4.105, 12.595], [5.248, 5.625, 13.424], [2.857, 2.418, 9.166], [9.453, 3.037, 5.377], [3.985, 9.291, 7.767], [4.941, 5.082, 6.397], [9.862, 9.947, 9.637], [10.035, 4.465, 7.626], [1.264, 8.725, 8.355], [8.048, 9.364, 7.891], [1.68, 3.224, 8.423], [7.469, 8.053, 8.69], [4.371, 0.159, 12.659], [3.446, 7.451, 9.735], [0.364, 3.582, 18.306], [6.226, 5.941, 5.88], [8.746, 0.332, 5.76], [5.283, 4.387, 9.35], [4.923, 4.497, 12.334], [8.416, 2.32, 7.534], [9.06, 0.526, 10.583], [4.264, 3.153, 9.297], [5.539, 1.998, 6.31], [4.389, 0.881, 6.04], [2.103, 6.255, 12.083], [1.037, 7.93, 10.763], [7.881, 1.394, 9.864], [3.386, 0.126, 7.081], [2.374, 2.227, 10.685], [0.164, 5.118, 9.914], [2.026, 5.938, 6.244], [8.414, 10.1, 11.728], [4.899, 9.366, 11.891], [6.844, 3.788, 9.169], [6.88, 1.986, 5.387], [7.811, 8.13, 5.622], [4.512, 8.522, 9.068], [0.859, 4.606, 8.54], [10.24, 1.525, 11.119], [1.338, 1.197, 11.385], [1.22, 8.806, 6.734], [2.166, 5.063, 13.298], [5.148, 5.13, 10.776], [9.922, 4.499, 5.997], [8.8, 5.603, 5.602], [1.813, 5.718, 7.845], [5.887, 7.891, 8.549], [2.609, 7.486, 11.15], [1.639, 1.356, 12.93], [6.371, 8.678, 12.262], [4.932, 5.23, 8.0], [3.539, 5.602, 5.778], [1.429, 8.875, 14.667], [1.709, 10.31, 10.602], [0.9, 5.006, 5.481], [4.924, 9.554, 10.258], [0.801, 9.243, 9.795], [7.935, 7.94, 10.205], [9.029, 7.544, 12.484], [4.967, 3.49, 6.086], [1.839, 7.519, 5.991], [3.153, 5.123, 18.888], [8.409, 1.913, 5.963], [7.998, 6.759, 7.838], [3.024, 1.074, 8.324], [6.238, 5.18, 21.097], [7.35, 3.431, 20.807], [2.026, 1.735, 16.254], [10.071, 10.428, 20.609], [2.658, 5.608, 14.75], [7.68, 1.682, 22.621], [0.225, 1.622, 15.453], [4.871, 1.678, 22.573], [10.07, 3.424, 20.605], [3.574, 10.428, 22.196], [3.353, 10.477, 15.789], [2.101, 10.427, 20.804], [7.351, 10.433, 20.808], [1.868, 8.847, 16.598], [0.986, 1.678, 21.086], [9.393, 3.655, 17.648], [0.988, 8.678, 21.089], [2.429, 8.679, 22.619], [2.429, 1.68, 22.612], [8.826, 3.428, 22.194], [0.988, 5.177, 21.087], [7.638, 3.042, 18.17], [6.409, 1.655, 19.026], [8.217, 6.485, 17.898], [6.239, 8.682, 21.095], [8.31, 9.815, 14.856], [9.919, 7.356, 18.386], [8.734, 9.096, 18.758], [4.822, 10.431, 20.613], [2.362, 5.623, 17.137], [4.622, 6.622, 15.095], [8.825, 10.43, 22.196], [7.682, 5.179, 22.623], [4.498, 3.848, 18.479], [10.123, 1.679, 22.566], [4.872, 5.179, 22.572], [2.1, 6.928, 20.805], [6.235, 1.681, 21.096], [8.6, 1.024, 17.671], [3.338, 7.414, 16.694], [3.574, 6.927, 22.197], [3.572, 3.428, 22.196], [10.314, 10.478, 18.393], [10.068, 6.927, 20.605], [4.872, 8.678, 22.569], [1.629, 0.173, 17.493], [2.429, 5.178, 22.618], [1.509, 3.658, 17.038], [6.112, 10.267, 16.771], [8.828, 6.928, 22.197], [7.682, 8.684, 22.623], [3.913, 2.239, 17.513], [4.984, 1.33, 15.948], [0.626, 5.101, 18.907], [4.821, 6.928, 20.612], [10.124, 5.176, 22.562], [4.821, 3.428, 20.614], [2.101, 3.43, 20.801], [10.124, 8.673, 22.565], [4.688, 8.437, 14.408], [10.247, 9.068, 16.796], [6.165, 8.466, 18.913], [4.654, 5.209, 16.842], [7.069, 10.234, 18.472], [6.328, 1.015, 14.508], [7.35, 6.932, 20.812], [8.213, 1.243, 15.334], [6.308, 6.714, 17.909], [6.754, 2.647, 16.501], [6.324, 7.267, 16.038], [3.492, 2.317, 14.9], [0.884, 8.721, 19.017], [0.61, 2.026, 18.871], [6.37, 4.725, 18.81], [5.502, 3.022, 12.383], [9.982, 8.931, 14.837], [0.843, 6.885, 16.983], [0.073, 2.588, 13.71], [8.82, 5.165, 8.983], [0.003, 6.142, 11.682], [3.747, 2.057, 12.942], [8.67, 2.254, 13.772], [3.154, 9.613, 13.985], [3.528, 8.394, 12.109], [6.924, 2.09, 13.024], [6.431, 9.146, 15.096], [0.663, 4.496, 13.17]]}, "structure_after_r2SCAN": {"cell_angstrom": [10.5, 10.5, 28.0], "elements": "Si O Si Si Si O O O O Si O O Si O O O O O Si O O Si O O Si Si O Si O Si O O O O Si O O Si O Si O O O Si Si O Si Si Si O Si O O O Si O O O O O O O O Si O O O O O Si O O Hf O Hf O O O O O O Hf O O O Hf Hf O Hf O O Hf Hf Hf O O Hf O Hf O O Hf Hf Hf O Hf O O O Hf O O Hf Hf Hf O O O O O O Hf O O Hf O O O O O O O O O O Hf O O Hf Hf O O O O O O O Mg O Mg Li Mg Mg O Mg O Li Mg O", "tags": "000010011100010000011100110110011101101110000110110000111001101111001000221212122212212122222111211121122122221122122121122111222221111112111111111111111111111", "positions_angstrom": [[8.664, 9.329, 6.37], [10.185, 8.838, 6.31], [7.684, 6.596, 6.224], [7.259, 2.282, 8.65], [8.043, 8.495, 11.745], [2.057, 10.131, 6.292], [5.978, 1.662, 7.856], [3.405, 4.051, 12.485], [5.399, 5.573, 13.312], [2.862, 2.421, 9.163], [9.453, 3.037, 5.377], [3.985, 9.291, 7.767], [4.941, 5.082, 6.397], [9.886, 9.958, 9.578], [10.035, 4.465, 7.626], [1.264, 8.725, 8.355], [8.048, 9.364, 7.891], [1.68, 3.224, 8.423], [7.469, 8.053, 8.69], [4.426, 0.125, 12.597], [3.442, 7.434, 9.672], [0.431, 3.473, 17.869], [6.226, 5.941, 5.88], [8.746, 0.332, 5.76], [5.296, 4.377, 9.325], [5.02, 4.464, 12.238], [8.416, 2.32, 7.534], [9.096, 0.532, 10.538], [4.272, 3.15, 9.272], [5.539, 1.998, 6.31], [4.389, 0.881, 6.04], [2.168, 6.186, 11.976], [1.059, 7.926, 10.751], [7.886, 1.385, 9.847], [3.386, 0.126, 7.081], [2.39, 2.227, 10.672], [0.169, 5.116, 9.91], [2.026, 5.938, 6.244], [8.494, 10.082, 11.68], [4.964, 9.301, 11.896], [6.854, 3.791, 9.136], [6.88, 1.986, 5.387], [7.811, 8.13, 5.622], [4.512, 8.522, 9.068], [0.859, 4.606, 8.54], [10.266, 1.545, 11.034], [1.346, 1.21, 11.377], [1.22, 8.806, 6.734], [2.275, 5.002, 13.187], [5.182, 5.167, 10.712], [9.922, 4.499, 5.997], [8.8, 5.603, 5.602], [1.813, 5.718, 7.845], [5.887, 7.891, 8.549], [2.629, 7.465, 11.098], [1.651, 1.349, 12.913], [6.463, 8.639, 12.204], [4.932, 5.23, 8.0], [3.539, 5.602, 5.778], [1.553, 8.731, 14.465], [1.717, 10.312, 10.605], [0.9, 5.006, 5.481], [4.962, 9.524, 10.255], [0.815, 9.248, 9.799], [8.001, 7.911, 10.178], [9.127, 7.546, 12.458], [4.967, 3.49, 6.086], [1.839, 7.519, 5.991], [3.186, 4.877, 18.596], [8.409, 1.913, 5.963], [7.998, 6.759, 7.838], [3.024, 1.074, 8.324], [6.359, 4.945, 20.836], [7.471, 3.195, 20.546], [2.131, 1.531, 16.287], [10.192, 10.193, 20.348], [2.821, 5.537, 14.606], [7.801, 1.446, 22.36], [0.331, 1.349, 15.449], [4.992, 1.443, 22.312], [10.191, 3.188, 20.344], [3.695, 10.192, 21.935], [3.427, 10.374, 15.676], [2.223, 10.192, 20.543], [7.472, 10.197, 20.546], [1.965, 8.684, 16.426], [1.107, 1.442, 20.825], [9.435, 3.477, 17.276], [1.109, 8.442, 20.827], [2.55, 8.444, 22.357], [2.55, 1.445, 22.351], [8.947, 3.193, 21.933], [1.109, 4.941, 20.826], [7.764, 2.886, 18.088], [6.519, 1.424, 18.799], [8.359, 6.249, 17.628], [6.36, 8.447, 20.834], [8.418, 9.789, 14.628], [10.052, 7.073, 18.189], [8.854, 8.863, 18.488], [4.943, 10.195, 20.352], [2.474, 5.493, 16.845], [4.777, 6.599, 14.963], [8.946, 10.195, 21.934], [7.803, 4.944, 22.362], [4.63, 3.711, 18.268], [10.244, 1.444, 22.304], [4.993, 4.944, 22.31], [2.221, 6.692, 20.544], [6.356, 1.446, 20.835], [8.701, 0.87, 17.504], [3.472, 7.3, 16.495], [3.695, 6.692, 21.936], [3.693, 3.192, 21.935], [10.401, 10.256, 18.119], [10.19, 6.692, 20.344], [4.993, 8.442, 22.307], [1.815, -0.087, 17.47], [2.55, 4.942, 22.356], [1.536, 3.617, 16.595], [6.268, 10.159, 16.529], [8.949, 6.693, 21.935], [7.803, 8.449, 22.361], [3.965, 2.1, 17.401], [5.095, 1.252, 15.813], [0.632, 4.934, 18.608], [4.942, 6.693, 20.351], [10.245, 4.941, 22.301], [4.942, 3.193, 20.352], [2.222, 3.194, 20.539], [10.245, 8.438, 22.303], [4.823, 8.404, 14.211], [10.372, 8.962, 16.527], [6.273, 8.264, 18.655], [4.882, 5.149, 16.676], [7.187, 10.021, 18.251], [6.435, 1.087, 14.358], [7.471, 6.696, 20.551], [8.3, 1.17, 15.258], [6.46, 6.514, 17.688], [6.776, 2.57, 16.456], [6.487, 7.203, 15.838], [3.594, 2.22, 14.822], [0.981, 8.463, 18.754], [0.817, 1.947, 18.404], [6.516, 4.563, 18.645], [5.623, 3.0, 12.22], [10.112, 8.921, 14.588], [0.956, 6.725, 16.718], [0.229, 2.568, 13.847], [8.856, 5.224, 9.023], [0.05, 6.075, 11.733], [3.888, 2.014, 12.892], [8.823, 2.304, 13.797], [3.228, 9.568, 13.894], [3.574, 8.344, 12.043], [7.082, 2.258, 13.037], [6.59, 9.037, 14.91], [0.767, 4.453, 13.126]]}, "run_times": ["melt and quench of 2 cells with the learned potential PET-MAD, 64 runs (159 atoms): 2,486 to 4,878 s each on 4 vCPUs (AMD EPYC, Intel Xeon).", "r²SCAN relaxation, 127 runs (159 atoms): 87 to 1,360 s each on 16 vCPUs (AMD EPYC, Intel Xeon).", "HSE06 single point, 4 runs (159 atoms): 569 to 758 s each on 16 vCPUs (Intel Xeon)."]}